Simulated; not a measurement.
{"formula": "NaLiHgBr4", "space_group": "Imma", "property": "effective masses", "method": {"name": "r²SCAN+rVV10 without spin–orbit coupling or phonons, as the bare bands' conductivity masses, averaged over each edge's carriers at 300 K", "program": "The DFT code and BoltzTraP2 26.3.1", "known_error": "In our tests against HSE06 with spin–orbit coupling, r²SCAN's mean masses were 8% off for the electrons of 12 semiconductors and 13% off for the holes of nine, which were mostly too light."}, "notes": ["A carrier's mass is the harmonic mean over directions.", "The distance to the next band is the least at one k-point, among the states within 0.1 eV of the edge.", "Spin–orbit coupling on its heavy atoms can change the masses markedly.", "The remaining notes are on the crystal's structure and ground state.", "The gap of a halide in r²SCAN+rVV10 is typically 25 to 35% too narrow, by our tests.", "With spin–orbit coupling a gap in r²SCAN+rVV10 is usually too narrow, so it needn't be nearer the real one than the gap without."], "values": {"electron_mass_mₑ": 0.29, "electron_masses_by_direction_mₑ": {"along a": 0.27, "along c": 0.3, "along b": 0.32}, "electron_density_of_states_mass_mₑ": 0.29, "effective_density_of_conduction_states_at_300_K_per_cm3": 3.8e+18, "conduction_bottom_at": "Γ", "distance_to_the_next_conduction_band_eV": 0.18, "hole_mass_mₑ": 1.8, "hole_masses_by_direction_mₑ": {"along a": 0.99, "along c": 2.2, "along b": 4.8}, "hole_density_of_states_mass_mₑ": 3.5, "effective_density_of_valence_states_at_300_K_per_cm3": 1.6e+20, "valence_top_at": "Γ", "distance_to_the_next_valence_band_eV": 0.01}, "structure": {"cell": {"a": 8.127, "b": 8.217, "c": 11.587}, "sites": [["Na", "4c", 0.25, 0.25, 0.25], ["Li", "4a", 0, 0, 0], ["Hg", "4e", 0, 0.25, 0.6264], ["Br", "8h", 0, 0.0056, 0.234], ["Br", "8i", 0.2301, 0.25, 1.0011]], "relaxed_in": "r²SCAN+rVV10", "starting_structure": "a calculated one from the Alexandria database"}, "ground_state": {"method": "r²SCAN+rVV10", "program": "dft", "energy_above_hull_meV_per_atom": 34, "magnetic_order": "none"}, "run_times": {"this_property": ["r²SCAN+rVV10 single point with band energies, 6 runs (14 atoms, 3×3×3 k-mesh): from 12 s (bands at 172 k-points) to 47 s (bands at 255 k-points) on 16 vCPUs (Intel Xeon), summing to 2.2 min.", "r²SCAN+rVV10 single point with band energies (14 atoms, 3×3×3 k-mesh, bands at 1 k-point): 9 s on 4 vCPUs (Intel Xeon).", "BoltzTraP2, band interpolation and Boltzmann transport (14 atoms, 11 bands, 531 irreducible k-points): 18 s on 4 vCPUs (Intel Xeon).", "Together these used 37 vCPU-minutes."]}}